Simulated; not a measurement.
{"formula": "BaO2", "space_group": "I4/mmm", "property": "the electronic and static permittivities, Born charges and optical vibrations at Γ", "method": {"name": "the dielectric response, starting from the crystal as relaxed in r²SCAN0", "program": "our DFT code", "run_in": "r²SCAN0", "as_run": ["Our DFT code calculated the response to a field and the vibrations at Γ by perturbation theory in r²SCAN0, for the relaxed crystal."], "by_quantity": ["birefringence: r²SCAN0, of the electrons alone, at long wavelengths; in size", "refractive index: r²SCAN0, of the electrons alone, at long wavelengths"], "in_general": "Perturbation theory gives the electronic permittivity and, except in most magnets, the Born charges. Where it can't take the ground state's functional, another stands in. Harmonic vibrations give the ions' part. Against measurements, r²SCAN's electronic permittivity was typically 5% off (HSE06's 2%), at worst 31% high or 66% low, and the top frequency 3%. Across 120 crystals, r²SCAN's static permittivity was typically 4% off below 20, and 21% above. Our DFT code gives the electrons' response and force constants. A repeat uses VASP. Our own scripts take slopes where runs give only forces or Berry phases, impose symmetry and sum rules, find the modes, and apply Gonze and Lee's formulas."}, "notes": ["Our DFT code calculated the response to a field and the vibrations at Γ by perturbation theory in r²SCAN0, for the relaxed crystal."], "structure": {"cell": {"a": 3.793, "c": 6.819}, "sites": [["Ba", "2a", 0, 0, 0], ["O", "4e", 0, 0, 0.3934]], "relaxed_in": "r²SCAN0", "starting_structure": "a measured one from the Crystallography Open Database"}, "values": {"electronic_permittivity": 3.12, "static_permittivity": 12.8, "refractive_index": 1.768, "birefringence": 0.077, "lowest_optical_vibration_at_Γ_in_cm⁻¹": 176, "highest_vibration_at_Γ_without_the_longitudinal_shift_in_cm⁻¹": 979, "highest_vibration_at_Γ_with_the_longitudinal_shift_in_cm⁻¹": 979}, "notes_on_the_results": {"notes": ["Electronic permittivity ε∞, with the ions held: 3.03 in the plane of a and b and 3.31 along c, with a mean of 3.12. Well below the gap and above the vibrations, the mean gives a refractive index of 1.768, and the birefringence is 0.077, with the higher index for a field along c.", "Born charges in e, as means over directions: Ba +2.82, O −1.41.", "Static permittivity, with the ions free and the cell held: 13.2 in the plane of a and b and 11.8 along c, with a mean of 12.8. Of the 9.63 that the ions add to the mean, 6.79 comes from the vibration at 176 cm⁻¹ (kinetic energy 81% O and 19% Ba) and 2.85 from that at 184 cm⁻¹ (81% O and 19% Ba). The polar vibrations' mean frequency, weighted by what each adds and taken over inverse squares, is 178 cm⁻¹.", "Optical vibrations at Γ, without the longitudinal shift, in cm⁻¹: 176* (×2), 184*, 209 (×2), 979. Those marked * are infrared-active. The lowest one's kinetic energy is 81% O and 19% Ba, and the highest one's 100% O. With the field that a long polar wave brings, the polar vibrations reach 368 cm⁻¹ at most, so the highest frequency is still the 979 of one that isn't polar."]}, "run_times": {"this_calculation": ["Our DFT code, r²SCAN0 DFPT Γ-point phonons with their ground state (3 atoms, 7×7×7 k-mesh): 2.4 min on 16 vCPUs (Intel Xeon).", "Our DFT code, r²SCAN0 single point (3 atoms, 5×5×5 k-mesh): 6 s on 16 vCPUs (AMD EPYC).", "Our DFT code, r²SCAN0 DFPT permittivity and Born charges with their ground state (3 atoms, 5×5×5 k-mesh): 87 s on 16 vCPUs (Intel Xeon).", "Together these used 63 vCPU-minutes."]}}